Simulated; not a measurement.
{"formula": "CdZn2S3", "space_group": "Cc", "property": "refractive index and optical absorption", "method": {"name": "r²SCAN by independent particles, moved to HSE06's gap, without excitons, local fields, phonons or spin–orbit coupling", "program": "dft", "known_error": "In our tests on 54 crystals with direct gaps over 1.2 eV, it missed the refractive index measured below the gap by 3% on average, while Abbe numbers were about a quarter too high, and absorption near the edge was often only half the measured."}, "notes": ["The onsets share the error of HSE06's gap. In our tests on 150 semiconductors to which it gave 1 to 4 eV, HSE06 missed the measured gap by 0.3 eV on average, and was up to about 1 eV too narrow in ionic ones.", "The remaining notes are on the crystal's structure and ground state.", "The gap in r²SCAN is typically 20 to 30% too narrow, by our tests."], "structure": {"cell": {"a": 6.787, "b": 11.805, "c": 6.762, "beta": 109.07}, "sites": [["Cd", "4a", 0, 0.0869, 0], ["Zn", "4a", 0.0004, 0.417, 0.0024], ["Zn", "4a", 0.0016, 0.2546, 0.5034], ["S", "4a", 0.1054, 0.4185, 0.3693], ["S", "4a", 0.1356, 0.2624, 0.8713], ["S", "4a", 0.1385, 0.0946, 0.3944]], "relaxed_in": "r²SCAN", "starting_structure": "a calculated one from the Alexandria database"}, "values": {"refractive_index_at_long_wavelengths": 2.29, "electronic_permittivity": 5.26, "refractive_index_at_589_nm": 2.4, "refractive_index_at_589_nm_by_polarisation": {"at 9° from c": 2.4, "along b": 2.41, "nearly perpendicular to the bc plane": 2.41}, "birefringence_at_long_wavelengths": 0.011, "birefringence_at_589_nm": 0.014, "abbe_number": 14, "onset_of_direct_absorption_at_1_per_μm_eV": 2.85, "onset_above_band_gap_eV": 0.03, "onset_of_direct_absorption_at_10_per_μm_eV": 4.02, "direct_absorption_at_589_nm_per_μm": 0, "efficiency_of_an_ideal_solar_cell_0.5_μm_thick_by_direct_absorption_percent": 6.3}, "ground_state": {"method": "r²SCAN", "program": "dft", "energy_above_hull_meV_per_atom": 10, "magnetic_order": "none"}, "notes_on_the_results": {"notes": ["Every transition is moved up by 0.64 eV, which makes the least direct gap 2.82 eV, as in HSE06. That is also its band gap.", "The transition across r²SCAN's least direct gap, at Γ, is allowed: its Kane energy 2|p|²/m is 9.8 eV, as a mean over polarisations. That is summed over the 3 transitions within about 0.03 eV of the lowest.", "The polarisations' onsets lie close together: their spread, from where one reaches 1 per μm to where all do, is 0.02 eV.", "Up to 10 eV, the mean ε₂, smoothed, has peaks of 12 at 6.9 eV and 8.1 at 8.6 eV.", "Sunlight (AM1.5G) offers 2.9 mA/cm² above the band gap of 2.82 eV, of which a film 500 nm thick on a mirror, with no reflection at its front, absorbs 2.7. With only the radiative loss of a perfect absorber with that gap, a film's efficiency would be 6.3%."]}, "run_times": {"this_property": ["HSE06 single point (12 atoms, 36 k-points): 67 s on 16 vCPUs (Intel Xeon).", "r²SCAN single point with independent-particle optics, 2 runs (12 atoms, 4×4×4 k-mesh): 36 s (1 k-point for the optics, 21 empty bands) and 23 min (49 empty bands) on 4 vCPUs (Intel Xeon).", "Together these used 1.9 vCPU-hours."]}}